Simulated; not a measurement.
{"formula": "Hf2PdSb3", "space_group": "P-4m2", "property": "phonon-limited electrical resistivity", "method": {"name": "Harmonic phonons and their coupling to the electrons by linear response in PBEsol, with spin–orbit coupling, and then the Boltzmann equation, whose result our own script scales to the converged plasma energy", "program": "dft", "known_error": "In our tests on 16 heavy metals it gave 0.6 to 1.3 times the measured resistivities, and typically 0.85 times."}, "notes": ["The mesh of phonons stands for a supercell 11 Å wide. The electrons' smearing of 0.4 eV, with which the phonons were calculated, can hide a weak charge-density wave. For the sums over the Fermi surface, the phonons and their coupling were interpolated onto a much denser mesh.", "The resistivity that is given without an axis is the inverse of the conductivity's mean over directions, the mean free path is a mean too, and the plasma energy a root mean square.", "In our tests on 19 superconductors, which were without spin–orbit coupling, λ in PBEsol missed the value inferred from experiment by a factor of 1.4 on average.", "It's in PBEsol since we don't run r²SCAN's linear response with spin–orbit coupling."], "caution": "Some of these results are doubtful; see the notes after them.", "structure": {"cell": {"a": 3.934, "c": 8.568}, "sites": [["Hf", "2g", 0, 0.5, 0.2622], ["Pd", "1a", 0, 0, 0], ["Sb", "1b", 0.5, 0.5, 0], ["Sb", "2g", 0, 0.5, 0.6209]], "relaxed_in": "r²SCAN", "starting_structure": "a calculated one from the Materials Project"}, "values": {"resistivity_300K_microohm_cm": 43, "resistivity_by_axis_300K_microohm_cm": {"a": 31, "c": 190}, "resistivity_rise_300K_percent_per_K": 0.35, "resistivity_77K_microohm_cm": 8.6, "resistivity_of_8nm_wire_along_best_of_three_axes_300K_microohm_cm": 54, "current_weighted_mean_free_path_300K_nm": 5.4, "drude_lifetime_300K_fs": 8.3, "electronic_thermal_conductivity_by_wiedemann_franz_300K_W_per_m_K": 17, "plasma_energy_eV": 3.7, "plasma_energy_by_axis_eV": {"a": 4.4, "c": 1.7}, "root_mean_square_fermi_speed_1e6_m_per_s": 0.49, "states_of_both_spins_at_fermi_level_per_eV_per_atom": 0.47, "electron_phonon_coupling_lambda": 0.53, "transport_electron_phonon_coupling": 0.52, "phonon_energy_below_which_half_of_the_transport_coupling_lies_meV": 11, "phonon_energy_below_which_half_of_the_resistivity_at_77K_lies_meV": 10}, "ground_state": {"method": "r²SCAN", "program": "dft", "energy_above_hull_meV_per_atom": 91, "magnetic_order": "none"}, "notes_on_the_results": {"notes": ["The values aren't for the structure given, but for the one to which it relaxes again in PBEsol without spin–orbit coupling, where its volume is 2.8% smaller.", "In μΩ cm, the resistivity is 1207 times the transport coupling, λ_tr, over the square of the plasma energy in eV, times 0.98 for how fully 300 K excites the phonons, and times 0.97 for the rest: the current favours the states that scatter least, and the bands change within kT of the Fermi level. The rise with temperature and the value at 77 K are by Ziman's formula, which at 77 K lay 10 to 80% above the full Boltzmann equation in our tests.", "The wire is a square one along a, the best of three directions at right angles, whose walls scatter every electron diffusely. Wires in other directions may differ: in our two tests on cubic metals, they gave up to 7% more in NiAl, and about twice as much in ReO₃.", "The mean free path isn't scaled to the converged plasma energy, and its convergence with the mesh for the Fermi surface wasn't checked. With an eighth of the points on the mesh for the Fermi surface, the resistivity comes out 3% lower, and changes by up to 3% along single directions, and the wire's differs by 2%. The full mesh's density of states is within 3% of the converged one. The phonons' own mesh wasn't refined. At q = (0, 0, 0.5), q = (0.5, 0, 0.5) and q = (0.5, 0.5, 0.5) in the reciprocal axes of the cell that is given, where a distortion would double the primitive cell, the phonons are merely interpolated, so an instability there could be missed."]}, "run_times": {"this_property": ["PBEsol single point, 2 runs (6 atoms): 5 s (64 k-points) and 13 s (648 k-points) on 4 vCPUs (Intel Xeon).", "PBEsol relaxation (6 atoms, 294 k-points, 6 steps): 21 s on 4 vCPUs (Intel Xeon 6975P-C).", "PBEsol+SOC DFPT electron–phonon coupling with its ground state, Boltzmann resistivity and Eliashberg equations (6 atoms, 216 k-points, 8-point q-mesh, 4,096-point fine k- and q-mesh): 74 min on 60 vCPUs (Intel Xeon).", "Together these used 74 vCPU-hours."]}}